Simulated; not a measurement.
{"formula": "CuMgMn3O8", "space_group": "Cm", "property": "band gap", "method": {"name": "HSE06, without phonons or spin–orbit coupling", "program": "dft", "known_error": "In our tests on 44 magnetic insulators of 3d metals, HSE06 missed the measured gap, mostly an edge of absorption, by 0.7 eV on average, and was usually too wide."}, "notes": ["Whether the gap is direct is judged in the zone of the magnetic cell, which is twice as large as the crystal's primitive cell and folds its bands.", "The remaining notes are on the crystal's structure and ground state.", "r²SCAN binds monovalent Cu in oxides too weakly against divalent Cu and the metal, by about 0.1 eV for each Cu atom in our test against measurement. So it makes Cu₂O unstable against CuO and Cu, though the real one is stable.", "r²SCAN+U can choose the wrong magnetic order, or give one to a crystal that really has none."], "caution": "The crystal's structure or ground state is in some doubt; see the notes after the results.", "values": {"band_gap_eV": 2.41, "gap_type": "indirect", "least_direct_gap_eV": 2.65, "sizes_of_the_largest_moments_within_atomic_spheres_μB": {"Mn": 2.67, "Cu": 0.73, "O": 0.12}}, "structure": {"cell": {"a": 10.619, "b": 5.732, "c": 5.728, "beta": 126.55}, "sites": [["Cu", "2a", 0, 0, 0], ["Mg", "2a", 0.3851, 0, 0.6404], ["Mn", "2a", 0.9979, 0, 0.4877], ["Mn", "4b", 0.2501, 0.2554, 0.9957], ["O", "2a", 0.2616, 0, 0.2228], ["O", "2a", 0.2299, 0, 0.743], ["O", "2a", 0.7749, 0, 0.2476], ["O", "2a", 0.7296, 0, 0.7686], ["O", "4b", 0.0224, 0.2249, 0.7657], ["O", "4b", 0.4691, 0.2778, 0.2208]], "relaxed_in": "r²SCAN+U (U = 1.7 eV on Mn)", "starting_structure": "a calculated one from the Materials Project"}, "ground_state": {"method": "r²SCAN+U", "program": "dft", "energy_above_hull_meV_per_atom": 68, "band_gap_eV": 0.62, "magnetic_order": "antiferromagnetic"}, "notes_on_the_results": {"notes": ["The remaining notes are on the crystal's structure and ground state.", "In rougher runs, whose k-points may differ, another magnetic order lies only 1.9 meV per Cu or Mn atom above the one that is given, and has a gap in r²SCAN+U that is about 0.3 eV narrower."]}, "run_times": {"this_property": ["HSE06 single point with band energies (26 atoms, 30 k-points, bands at 4 k-points, spin-polarised): 74 s on 16 vCPUs (AMD EPYC)."]}}